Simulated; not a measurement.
{"formula": "AuSn5As4", "space_group": "I4/mmm", "property": "Mössbauer parameters", "of": {"nucleus": "119Sn"}, "method": {"name": "r²SCAN", "program": "dft", "known_error": "In our tests its isomer shifts missed 27 measured ones by 0.12 mm/s on average, and its splittings were typically a quarter off, and too large for tin(II)."}, "notes": ["The parameters are for atoms at rest. Velocities are for the γ ray of 23.87 keV. The splitting has the sign of eQVzz, for the excited level's tabulated quadrupole moment Q of −132 mb (Stone, IAEA, INDC(NDS)-0833, 2021). A site's number counts its element's sites in the structure's order.", "The isomer shift is against CaSnO₃ or SnO₂, from the density at the nucleus by a straight line that is fitted to the measured shifts of 27 sites. How well it ranks similar crystals hasn't been tested.", "Spin–orbit coupling is left out, which can move the gradients at and beside Au and Sn. In our tests it moved some heavy elements' by next to nothing, and Bi's in Bi₂Se₃ by over half."], "structure": {"cell": {"a": 4.053, "c": 28.767}, "sites": [["Au", "2a", 0, 0, 0], ["Sn", "2b", 0, 0, 0.5], ["Sn", "4e", 0, 0, 0.0996], ["Sn", "4e", 0, 0, 0.3002], ["As", "4e", 0, 0, 0.1991], ["As", "4e", 0, 0, 0.3988]], "relaxed_in": "r²SCAN", "starting_structure": "a calculated one from the Alexandria database"}, "values": {"sites": {"Sn1": {"isomer_shift_mm_per_s": 2.54, "quadrupole_splitting_mm_per_s": -0.52, "Vzz_1e21_V_per_m2": 6.22, "asymmetry": 0, "Vzz_axis": "along c (towards a neighbouring As)"}, "Sn2": {"isomer_shift_mm_per_s": 2.49, "quadrupole_splitting_mm_per_s": 0.22, "Vzz_1e21_V_per_m2": -2.63, "asymmetry": 0, "Vzz_axis": "along c (along its bonds to As and Au)"}, "Sn3": {"isomer_shift_mm_per_s": 2.54, "quadrupole_splitting_mm_per_s": null}}, "mean_isomer_shift_mm_per_s": 2.52}, "ground_state": {"method": "r²SCAN", "program": "dft", "energy_above_hull_meV_per_atom": 37, "magnetic_order": "none"}, "notes_on_the_results": {"notes": ["At Sn1, a coarser mesh of k-points changes the quadrupole splitting by 0.05 mm/s.", "At Sn2, a coarser mesh of k-points changes the quadrupole splitting by 0.01 mm/s.", "At Sn3 the calculation gives a quadrupole splitting of 0.00 mm/s, from Vzz = +0.055 along c (towards a neighbouring As) and η = 0 (a coarser mesh of k-points changes it by 0.01 mm/s), with Vzz in 10²¹ V/m². The mesh changes the quadrupole splitting by more than its size, so it isn't given as a value.", "By Löwdin's projections, Sn1's valence shell holds 1.70 s and 2.40 p electrons, of which the p orbital along the axis of Vzz holds 0.68 electrons, and the two across it 0.86 each on average; Sn2's valence shell holds 1.59 s and 2.19 p electrons, of which the p orbital along the axis of Vzz holds 0.79 electrons, and the two across it 0.70 each on average; Sn3's valence shell holds 1.56 s and 2.10 p electrons, of which the p orbital along the axis of Vzz holds 0.70 electrons, and the two across it 0.70 each on average. These counts move charge from anions to cations, so they compare only between sites with like neighbours, and to about 0.03 electron. In our tests an imbalance of under 0.2 electron followed the gradient poorly. In a few test crystals an s electron was worth about +3.6 mm/s of shift, and a p electron −0.4."]}, "run_times": {"this_property": ["r²SCAN single point with electric field gradients, 2 runs (10 atoms): 11 s (1,600 k-points) and 13 s (1,024 k-points) on 16 vCPUs (AMD EPYC).", "r²SCAN single point (10 atoms, 400 k-points): 28 s on 4 vCPUs (AMD EPYC).", "Together these used 8.3 vCPU-minutes."]}}